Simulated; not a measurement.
{"formula": "K3(B12H12)I", "space_group": "R-3m", "property": "Seebeck coefficient against doping and temperature", "of": {"carriers": "electrons"}, "method": {"name": "Boltzmann equation at a constant relaxation time, on HSE06's bands with spin–orbit coupling, as our own script fitted them to its levels and r²SCAN's", "program": "The DFT code and BoltzTraP2 26.3.1", "known_error": "In our only tests with gaps over 1 eV in r²SCAN, on three oxides and TiCoSb, whose gaps reach 2.2 eV, it fell short of all 14 measured coefficients, typically by a third."}, "notes": ["BoltzTraP2 interpolated the bands from 76 k-points that symmetry leaves distinct, and misses further points near the edges by about 1 meV.", "Each mass is that of one parabolic band with as many electrons and the same conductivity or Seebeck coefficient.", "The values without an axis are for grains of all orientations side by side.", "While one sign of carrier conducts, the coefficient depends on how the relaxation time changes with energy, and not on its length. The second set of values has scattering in proportion to the density of states, which in doped crystals missed measurements by more, nearly always falling short, and sometimes had the wrong sign.", "The highest power factor is sought among the dopings of 10¹⁷ to 10²¹ per cm³ that give the coefficient the carriers' own sign, and leave the Fermi level within 0.5 eV of the gap.", "Doping only moves the Fermi level in the static crystal's bands, which is crude at 10²¹ per cm³. Phonon drag and polarons are left out, and whether the crystal can be so doped or so heated isn't calculated.", "The remaining notes are on the crystal's structure and ground state.", "The gap in r²SCAN is typically 20 to 30% too narrow, by our tests.", "With spin–orbit coupling a gap in r²SCAN is usually too narrow, so it needn't be nearer the real one than the gap without."], "caution": "Some of these results are doubtful; see the notes after them.", "values": {"net_doping_per_cm3": [1e+18, 1e+19, 1e+20, 1e+21], "seebeck_coefficient_microvolt_per_K": {"300 K": [-385, -196, -60, null], "600 K": [-475, -281, -112, null], "900 K": [-530, -333, -153, null]}, "seebeck_coefficient_with_scattering_by_density_of_states_microvolt_per_K": {"300 K": [-335, -153, -36, null], "600 K": [-425, -232, -74, null], "900 K": [-477, -281, -106, null]}, "seebeck_coefficient_by_axis_microvolt_per_K": {"a": {"300 K": [-385, -196, -61, null], "600 K": [-476, -281, -113, null], "900 K": [-531, -334, -154, null]}, "c": {"300 K": [-384, -195, -59, null], "600 K": [-473, -279, -110, null], "900 K": [-527, -331, -151, null]}}, "conductivity_over_relaxation_time_1e18_per_ohm_m_s": {"300 K": [0.064, 0.64, 6.0, null], "600 K": [0.062, 0.62, 5.9, null], "900 K": [0.06, 0.59, 5.7, null]}, "conductivity_over_relaxation_time_by_axis_1e18_per_ohm_m_s": {"a": {"300 K": [0.069, 0.69, 6.5, null], "600 K": [0.067, 0.67, 6.4, null], "900 K": [0.065, 0.64, 6.2, null]}, "c": {"300 K": [0.055, 0.54, 5.0, null], "600 K": [0.052, 0.52, 4.8, null], "900 K": [0.049, 0.49, 4.6, null]}}, "fermi_level_above_the_conduction_band_bottom_eV": {"300 K": [-0.05, 0.02, 0.17, null], "600 K": [-0.16, -0.03, 0.16, null], "900 K": [-0.28, -0.1, 0.13, null]}, "conductivity_mass_in_electron_masses": {"300 K": [0.44, 0.44, 0.47, null], "600 K": [0.45, 0.46, 0.48, null], "900 K": [0.47, 0.48, 0.5, null]}, "seebeck_mass_in_electron_masses": {"300 K": [0.43, 0.43, 0.44, null], "600 K": [0.43, 0.44, 0.44, null], "900 K": [0.44, 0.44, 0.45, null]}, "highest_power_factor_over_relaxation_time_1e10_W_per_m_K2_s": {"300 K": 2.7, "600 K": 7.5, "900 K": 13}, "doping_at_that_power_factor_per_cm3": {"300 K": 3e+19, "600 K": 7e+19, "900 K": 1e+20}, "seebeck_coefficient_at_that_power_factor_microvolt_per_K": {"300 K": -131, "600 K": -136, "900 K": -135}, "gap_of_these_bands_eV": 5.65}, "structure": {"cell": {"a": 10.193, "c": 11.193}, "sites": [["K", "9d", 0.5, 0, 0.5], ["B", "18h", 0.0579, 0.9421, 0.3801], ["B", "18h", 0.0939, 0.9061, 0.5285], ["H", "18h", 0.0989, 0.9011, 0.2951], ["H", "18h", 0.1605, 0.8395, 0.55], ["I", "3a", 0, 0, 0]], "relaxed_in": "r²SCAN", "starting_structure": "a measured one from the Crystallography Open Database"}, "ground_state": {"method": "r²SCAN", "program": "dft", "energy_above_hull_meV_per_atom": 6, "magnetic_order": "none"}, "notes_on_the_results": {"notes": ["The bands are r²SCAN's, corrected by a fit to HSE06's own levels at 36 k-points. Near the edges the fit misses a point that is left out of it by about 2 meV, on average.", "The bands have a gap of 5.65 eV, against a gap of 5.08 eV in r²SCAN with spin–orbit coupling.", "Within 0.3 eV of their bottom, the conduction bands have minima at Γ (one valley).", "A null Seebeck coefficient at one doping is where the Fermi level would lie over 0.5 eV beyond the gap, which wasn't calculated."]}, "run_times": {"this_property": ["r²SCAN+SOC single point with band energies, 5 runs (28 atoms, 32 k-points): from 6 s (bands at 4 k-points) to 43 s (bands at 63 k-points) on 16 vCPUs (Intel Xeon), summing to 1.8 min.", "Gaussian-process model of a hybrid's correction to the bands, 3 runs: 1 s each on 4 vCPUs (AMD EPYC), summing to 3 s.", "HSE06+SOC single point with band energies, 2 runs (28 atoms, 3×3×3 k-mesh, light settings): 4.4 min (bands at 12 k-points) and 4.7 min (bands at 18 k-points) on 16 vCPUs (Intel Xeon).", "BoltzTraP2, band interpolation and Boltzmann transport (28 atoms, 12 bands, 76 irreducible k-points): 3 s on 4 vCPUs (AMD EPYC).", "BoltzTraP2, band interpolation and search for valleys (28 atoms, 12 bands, 76 irreducible k-points): 2 s on 4 vCPUs (AMD EPYC).", "Together these used 2.9 vCPU-hours."]}}